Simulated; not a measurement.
{"step": "AlH(EtCp)* → AlH* + (EtCp)*", "abbreviations": {"EtCp": "ethylcyclopentadienyl, C7H9"}, "face": "RuAl(100)", "about": "Part of a network of reactions for the thermal atomic layer deposition of RuAl on itself. The slab was cut from the crystal at rev-vdW-DF2's lattice (a = 2.993 Å), and is 8.8 Å thick, with its lowest 57% of atoms held and Al outermost. In rev-vdW-DF2 it had the lowest surface energy of 8 endings of 5 low-index faces that aren't polar, each in its smallest cell, at chemical potentials midway between those of the film's equilibria with its two neighbouring solids. In rev-vdW-DF2's tests of this slab with Cl, CO and an adatom, a finer k-mesh than the energies' moved an energy of adsorption by up to 0.02 eV (0.9%), a wider cell (where the site was the same) by 0.02 eV (0.9%), and more held layers by 0.02 eV (1.2%), where the percentages are of those energies' mean size.", "method": "Plane-wave PAW DFT in our DFT code. rev-vdW-DF2 made the structures and vibrations, from starts that learned potentials proposed, and r²SCAN+rVV10, optB88-vdW and RPBE are single points on those structures. optB88-vdW is close kin to rev-vdW-DF2, so their agreement shows little, and RPBE has no dispersion, so it binds large fragments too weakly. A star marks what is adsorbed. Each fragment is alone in its cell on a clean face, where a film that grows is crowded and rough. Energies are electronic, with no zero-point energy unless they say so. The slab is Al48Ru36, with its lowest 48 atoms held, in a cell of 1.07 nm² by 27.5 Å, with a dipole correction. Its k-mesh is 2×2 shifted for structures and 3×3 for energies, which are extrapolated from a Gaussian smearing of 0.2 eV. Each energy had a search for lower electronic states. rev-vdW-DF2's also tested for a magnet, and the other methods have spin only where it found one. Wavenumbers are with the slab held still, so by the reduced mass the stretch of a bond to one of its atoms is too low, by up to about half where that atom is much the lighter. Reactants and products are each at their lowest found, and apart, from runs that aren't among those timed here. Atoms count as bonded within 1.22 times the sum of their covalent radii plus 0.1 Å, and hollows of different stacking aren't told apart.", "search": "The learned potential PET-MAD began 32 scans, and refined the lowest, which it also tried at 24 other places. Another learned potential climbed from 32 copies of the lowest tops. DFT tried 2 of the lowest paths, and a lower one may exist. Moves between sites and conformers are taken to be faster than the step. One calculator jumped between all these structures, which is the likely cause of any warning on its trajectory's energy.", "known_errors": ["Against 15 barriers of small molecules on Ru, Rh, Ir and NiAl, derived from measurements (three are those of functionals that match molecular beams, one of them RPBE), the mean absolute error was 0.41 eV (46% of the mean size) in rev-vdW-DF2, 0.50 (55%) in r²SCAN+rVV10, 0.35 (39%) in optB88-vdW and 0.16 (18%) in RPBE. On average rev-vdW-DF2 put the 7 from the gas 0.56 eV (77%) too low, the 5 splittings on the surface 0.29 eV (31%) too low and the 3 recombinations 0.28 eV (22%) too high. In rev-vdW-DF2, 29 differences between them of over 0.2 eV (0.87 on average) were 58% off, and 86% had the right sign. So rev-vdW-DF2 missed our pass mark (0.2 eV and 25%, with differences under 50% off and 85% right in sign). RPBE met it. Trends between faces are barely tested. No measured case had a halogen, a precursor or a large ligand, or was on Mo or a silicide.", "In all 26 whole reactions that were checked against tabulated enthalpies (of metal halides, carbonyls and RuO₄), all four methods put the way from the gaseous precursor to the film too far uphill, by a mean 1.6 to 1.9 eV a molecule (47% to 57% of the mean size). Their spread doesn't show this error, and how it's shared among the steps is unknown.", "A random 162 steps were searched again on PET-MAD alone, about three times as hard and from another seed. In rev-vdW-DF2 its top was over 0.1 eV lower (about 14% of a typical barrier) in 24, and that much higher in 11. Only 10 of the lower ones were converged saddles that lead to the products, and those were at most 0.5 eV lower.", "As a test of the program alone, VASP made r²SCAN+rVV10 single points on the same structures for 1099 steps of smaller fragments without spin. Its barriers differed from our DFT code's by a mean 0.004 eV (0.6% of their mean size), and by at most 0.03."], "outcome": "The top is a saddle that was converged on DFT's forces, with a negative curvature along its mode. DFT relaxations from its two sides gave the structures before and after it. Those could stop at 0.05 eV/Å, so either may be a shelf and no true minimum. It's the highest point of a path of several stages, not all of which DFT followed.", "top_above_the_reactants_eV": {"rev-vdW-DF2": 0.4, "r²SCAN+rVV10": 0.63, "optB88-vdW": 0.41, "RPBE": 0.54, "range": "0.23 eV, 46% of their mean size (0.23 eV without RPBE)"}, "reaction_energy_eV": {"rev-vdW-DF2": -0.06, "r²SCAN+rVV10": 0.29, "optB88-vdW": -0.08, "RPBE": -0.05, "range": "0.37 eV, 308% of their mean size (0.37 eV without RPBE)", "signs": "differ"}, "rates": {"about": "By transition-state theory, at kT/h over the highest in free energy of the top and the two sides, with no tunnelling, diffusion or count of equivalent paths. Where two fragments meet, a constant is per site, and is to be multiplied by both coverages. The adsorbate's atoms vibrate harmonically on a rigid slab, with imaginary modes and those under 50 cm⁻¹ raised to that, which understates the entropy of what is loosely bound.", "°C": [200, 300, 400], "forward": {"rev-vdW-DF2_zero_point_change_to_the_top_eV": -0.06, "rev-vdW-DF2_prefactor_over_the_top_at_300_°C_per_s": "2.2e+12", "log10_rate_constant_per_s": {"rev-vdW-DF2": [8.7, 9.4, 9.8], "r²SCAN+rVV10": [6.2, 7.3, 8.1], "optB88-vdW": [8.6, 9.3, 9.8], "RPBE": [7.2, 8.1, 8.8], "range": [2.5, 2.1, 1.7], "range_without_RPBE": [2.5, 2.1, 1.7]}}, "backward": {"rev-vdW-DF2_zero_point_change_to_the_top_eV": -0.02, "rev-vdW-DF2_prefactor_over_the_top_at_300_°C_per_s": "9.6e+11", "log10_rate_constant_per_s": {"rev-vdW-DF2": [7.2, 8.0, 8.6], "r²SCAN+rVV10": [8.5, 9.1, 9.6], "optB88-vdW": [6.9, 7.8, 8.4], "RPBE": [5.8, 6.9, 7.7], "range": [2.7, 2.2, 1.9], "range_without_RPBE": [1.6, 1.3, 1.2]}}}, "in_rev-vdW-DF2": {"apart": {"AlH(EtCp)*": "Al to 4 Al and 1 Ru; H to 1 Al", "AlH*": "Al to 4 Al; H to 1 Al", "(EtCp)*": "C to 1 Al"}, "along_the_path": {"before": {"eV_against_the_top_on_the_structures_mesh": -0.31, "parting_Al1–C16_Å": 2.06, "bonded": "Al to 4 Al and 1 Ru; H to 1 Al"}, "top": {"eV_against_the_top_on_the_structures_mesh": 0.0, "parting_Al1–C16_Å": 2.49, "bonded": "Al to 4 Al and 1 Ru; C to 1 Al; H to 1 Al"}, "after": {"eV_against_the_top_on_the_structures_mesh": -0.23, "parting_Al1–C16_Å": 3.5, "bonded": "Al to 4 Al and 1 Ru; C to 1 Al (×2); H to 1 Al"}}, "at_the_top": {"bonds_to_the_slab_Å": {"Al1–Al(s)": [2.54, 2.65, 2.89, 2.94], "Al1–Ru(s)": [2.8], "C10–Al(s)": [2.52], "H18–Al(s)": [1.79]}, "own_bonds_Å": {"C2–C6": 1.53, "C6–C9": 1.5, "C9–C10": 1.42, "C10–C12": 1.44, "C12–C14": 1.39, "Al1–C16": 2.49, "C9–C16": 1.43, "C14–C16": 1.44, "Al1–H18": 1.75}, "bader_charge_e": -0.97, "bader_charges_e": {"Al1": 0.66, "C2": 0.02, "C6": 0.05, "C9": -0.08, "C10": -0.28, "C12": -0.09, "C14": -0.09, "C16": -0.31}, "work_function_eV": {"clean": 3.36, "with_it": 3.52}, "d_band_centre_of_the_bonded_atoms_when_clean_eV": -1.24, "largest_move_of_a_slab_atom_Å": 0.2, "wavenumbers_cm-1": "55i 51 69 84 121 127 138 171 218 223 232 236 290 414 577 579 600 608 679 715 733 748 817 852 894 970 987 1011 1041 1046 1064 1079 1171 1185 1232 1267 1283 1325 1359 1370 1391 1410 1442 1446 1451 2796 2917 2933 2995 3007 3039 3042 3068 3111", "structure_Å": "Al1 0.00 0.00 1.70; C2 -1.02 -3.59 3.56; H3 -0.95 -3.02 4.50; H4 -1.45 -2.93 2.80; H5 -1.72 -4.42 3.73; C6 0.35 -4.12 3.13; H7 0.23 -4.77 2.24; H8 0.75 -4.79 3.92; C9 1.38 -3.07 2.84; C10 2.75 -3.34 2.55; H11 3.19 -4.33 2.62; C12 3.48 -2.11 2.71; H13 4.56 -2.01 2.65; C14 2.58 -1.09 3.01; H15 2.83 -0.05 3.21; C16 1.26 -1.66 3.07; H17 0.45 -1.26 3.70; H18 -1.62 -0.65 1.88; Ru(s) 0.15 -0.22 -1.08; Al(s) -0.23 2.00 0.14; Al(s) 2.32 0.21 -0.01; Al(s) -2.01 -0.70 0.13; Al(s) 0.61 -2.35 0.03; Al(s) 3.03 -3.88 0.11"}}, "run_times": ["a search for a fragment's poses with the learned potential PET-MAD (102 atoms): 1,038 s on 16 vCPUs (AMD EPYC).", "a search for a step's saddles with the learned potential PET-MAD (102 atoms): 1,536 s on 16 vCPUs (AMD EPYC).", "rev-vdW-DF2 search for a saddle and its ends in our DFT code, with the learned potential PET-MAD choosing the steps, 2 runs (102 atoms): 863 to 1,181 s each on 16 vCPUs (AMD EPYC, Intel Xeon).", "rev-vdW-DF2 relaxation of a slab in our DFT code (84 atoms): 28 s on 16 vCPUs (AMD EPYC).", "rev-vdW-DF2 single point on a slab in our DFT code, with a search for lower electronic states, 3 runs (84 to 102 atoms): 16 to 448 s each on 16 vCPUs (AMD EPYC).", "r²SCAN+rVV10 single point on a slab in our DFT code, with a search for lower electronic states, 2 runs (84 to 102 atoms): 105 to 228 s each on 16 vCPUs (AMD EPYC).", "optB88-vdW single point on a slab in our DFT code, with a search for lower electronic states, 2 runs (84 to 102 atoms): 30 to 70 s each on 16 vCPUs (AMD EPYC).", "RPBE single point on a slab in our DFT code, with a search for lower electronic states, 2 runs (84 to 102 atoms): 25 to 36 s each on 16 vCPUs (AMD EPYC).", "searches for saddles and their ends with a learned potential, and not DFT (102 atoms): 34 s on one shared H100.", "rev-vdW-DF2 force constants of an adsorbate by finite differences in our DFT code, 3 runs (102 atoms): 499 to 655 s each on 16 vCPUs (AMD EPYC)."]}